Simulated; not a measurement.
{"formula": "CeGdSi2I2", "space_group": "P3m1", "property": "magnetic ground state among collinear orders", "method": {"name": "r²SCAN+rVV10", "program": "dft", "known_error": "On compounds of Ce, Yb and the actinides in our tests, it told rightly whether a magnet has a net moment or is an antiferromagnet in 29 of 41, and gave moments to 30 of 43 that have no magnetic order. Its competing phases and elements may have used any of our builds. Put on one zero, their energies agreed within 0.13 meV per atom in nine of ten, but about one magnetic run in fifty ended in another state."}, "notes": ["The moments are spins alone, and a site's is that within a sphere whose radius is about 0.4 of its atom's shortest bond.", "The values with spin–orbit coupling rest on a further run, with no atom moved and the spins started along c. All the others leave it out. A small change in Ce's spin doesn't show that the coupling matters little.", "r²SCAN leaves the 4f electron of trivalent Ce at the Fermi level, which can make an insulator a metal. A partly filled 4f shell has several states in r²SCAN, and a calculation can end in one that is up to 0.1 eV per atom above the lowest.", "Without a U, r²SCAN+rVV10 can turn an insulating oxide or halide with moments into a metal.", "r²SCAN+rVV10 can give a metal moments that are too large, or that the real one lacks, and can choose the wrong order.", "The moment on Ce is the spin alone, without the orbital moment, which opposes the spin and is usually larger."], "caution": "Some of these results are doubtful; see the notes after them.", "values": {"magnetic_order": "antiferromagnetic", "kind_of_order_is_decided_in_this_method": true, "net_moment_μB_per_formula_unit": 0.0, "site_moments_μB": {"Ce": [0.96, -0.96], "Gd": [7.08, -7.08]}, "with_spin_orbit": {"sizes_of_spin_moments_μB": {"Ce": 0.94, "Gd": 7.05}}, "without_it_on_the_same_k_points": {"sizes_of_spin_moments_μB": {"Ce": 0.96, "Gd": 7.08}}, "list_of_orders_from_another_structure_or_filling": [{"order": "the ground state's order (spins opposed in all of the Ce–Gd pairs at 3.92 Å, 2/3 of the Ce–Ce pairs at 4.12 Å, 1/3 at 7.13 Å and none of the Ce–Gd pairs at 7.68 Å)", "energy_meV_per_magnetic_atom": -44}, {"order": "spins opposed in all of the Ce–Gd pairs at 3.92 Å, 2/3 of the Ce–Ce pairs at 4.12 Å, 2/3 at 7.13 Å and none of the Ce–Gd pairs at 7.68 Å", "energy_meV_per_magnetic_atom": -41}, {"order": "spins opposed in none of the Ce–Gd pairs at 3.92 Å, 2/3 of the Ce–Ce pairs at 4.12 Å, 2/3 at 7.13 Å and all of the Ce–Gd pairs at 7.68 Å", "energy_meV_per_magnetic_atom": -39}, {"order": "parallel spins", "energy_meV_per_magnetic_atom": 0}]}, "structure": {"cell": {"a": 4.134, "c": 11.581}, "sites": [["Ce", "1a", 0, 0, 0], ["Gd", "1a", 0, 0, 0.338], ["Si", "1b", "1/3", "2/3", 0.166], ["Si", "1c", "2/3", "1/3", 0.1801], ["I", "1b", "1/3", "2/3", 0.5157], ["I", "1c", "2/3", "1/3", 0.8124]], "relaxed_in": "r²SCAN+rVV10", "starting_structure": "a calculated one from the Open Quantum Materials Database"}, "ground_state": {"method": "r²SCAN+rVV10", "program": "dft", "energy_above_hull_meV_per_atom": 3}, "notes_on_the_results": {"notes": ["By their coarse meshes of k-points, the list's energies can be several meV off.", "The crystal's relaxation moved far from the starting structure.", "Spins are opposed in all of the Ce–Gd pairs at 3.91 Å and in 2/3 of the Ce–Ce pairs at 4.13 Å.", "This is the lowest state found from 15 collinear starts. The list's distances and energies, per Ce or Gd atom, are from rougher runs with fewer k-points, on the structure to which parallel spins first relaxed. With the two compared states relaxed and with the full k-points, this state lies 5.0 meV per Ce or Gd atom below parallel spins. The list leaves out further states, from −32 up.", "Parallel spins gain 49 meV per Ce or Gd atom by a distortion that changes the crystal's symmetry, to which an opposed order led, and the comparison allows for that. Much of that gain may come from another filling of the f orbitals, and not from the atoms' moves.", "The list is from before parallel spins gained 49 meV per Ce or Gd atom, so its differences hold much of that gain, and aren't couplings of the spins."]}}